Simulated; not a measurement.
{"formula": "ZrGeO4", "space_group": "I4_1/a", "property": "relaxed structure and formation energy", "method": {"name": "r²SCAN", "program": "dft", "known_error": "On oxides and halides in our tests, it missed measured formation enthalpies by 0.07 eV per atom and volumes by 1% on average. Its competing phases and elements may have used one too. Put on one zero, their energies agreed within 0.13 meV per atom in nine of ten, but about one magnetic run in fifty ended in another state."}, "notes": ["A learned potential took the relaxation's first steps, and DFT finished it. No distortion of lower symmetry was looked for, except any that an order of spins or orbitals brings, so the crystal may be unstable against one.", "The hull is built from a list of measured and predicted phases of these elements, in the same method. Most of those were relaxed by a learned potential and then loosely by DFT, which in a few left the potential's cell as it was.", "In our tests the cohesive energies of 22 transition metals missed by 0.4 eV per atom on average, and a compound carries its elements' errors in proportion.", "The formation energy is relative to ω-Zr (lower in r²SCAN than its usual form), diamond Ge and O₂ molecules.", "The gap in r²SCAN is typically 20 to 30% too narrow, by our tests."], "structure": {"origin_choice": 2, "cell": {"a": 4.872, "c": 10.595}, "sites": [["Zr", "4a", 0, 0.25, 0.125], ["Ge", "4b", 0, 0.25, 0.625], ["O", "16f", 0.172, 0.0166, 0.2935]], "relaxed_in": "r²SCAN", "before_relaxation": {"source": "a measured one from the Crystallography Open Database", "space_group": "I4_1/a", "origin_choice": 2, "cell": {"a": 4.866, "c": 10.55}, "sites": [["Zr", "4a", 0, 0.25, 0.125], ["Ge", "4b", 0, 0.25, 0.625], ["O", "16f", 0.1726, 0.0164, 0.2928]]}}, "values": {"formation_energy_eV_per_atom": -2.801, "energy_above_hull_meV_per_atom": 0, "cohesive_energy_eV_per_atom": 6.29, "band_gap_eV": 4.6, "gap_is_direct": false, "least_direct_gap_eV": 4.73, "density_g_per_cm3": 6.02, "volume_Å3_per_atom": 10.48, "magnetic_order": "none", "dimensions_of_bonding": 3, "is_polar": false, "nearest_neighbours_Å": {"Ge–O": 1.77, "Zr–O": 2.14}, "neighbours": {"Zr": "8 O (4 at 2.14 and 4 at 2.28 Å) [ZrO₈ triangular dodecahedron]", "Ge": "4 O at 1.77 Å [GeO₄ tetrahedron, angles 104 to 122°]", "O": "1 Ge at 1.77 Å and 2 Zr at 2.14 and 2.28 Å"}, "shortest_distances_of_other_pairs_Å": {"Zr–Ge": 3.45, "Zr–Zr": 3.6, "Ge–Ge": 3.6}, "lowest_mixture_of_other_formulas": [{"formula": "Zr3GeO8", "space_group": "I-42m", "share_of_atoms": 0.667, "formation_energy_eV_per_atom": -3.269, "structure_is_from": "the Materials Project"}, {"formula": "GeO2", "space_group": "P4_2/mnm", "share_of_atoms": 0.333, "formation_energy_eV_per_atom": -1.818, "structure_is_from": "the Materials Project"}], "energy_above_that_mixture_meV_per_atom": -15}, "measured": ["Measured at an unlisted temperature: a = 4.866 Å and c = 10.550 Å (Ennaciri et al., Materials Research Bulletin 19, 793, 1984; COD 1542115). The relaxed volume is 0.7% larger. In the measured cell, the relaxed fractional coordinates put every atom within 0.01 Å of its measured place.", "The measured bulk modulus is 238 GPa, by x-ray diffraction under pressure, on a powder (Panchal et al., Journal of Physics: Condensed Matter, 2006).", "The measured highest Raman-active phonon that isn't an LO mode is 802 cm⁻¹, by Raman spectroscopy (quoted by Shwetha et al., The Journal of Physical Chemistry C, 2014).", "Measured: volume 10.41 Å³/atom (diffraction)."], "notes_on_the_results": {"notes": ["Through its 8 O, Zr shares edges with 4 Zr, and corners with 8 Ge. Through its 4 O, Ge shares corners with 8 Zr.", "Another structure of this formula, one built by analogy with a form of ZrSiO₄, in space group I4_1/amd, lies 20 meV per atom above the crystal.", "The relaxed crystal is itself among the listed phases, one from the Materials Project, and the Materials Project or the COD lists a sample in its space group.", "No moments survive from a start with parallel spins.", "The band gap is indirect, from Γ to a point near k = (0.55, 0.13, 0.02). The least direct gap lies at a point near k = (0.58, 0.1, 0.03). Here k is in the reciprocal axes of the conventional cell."]}, "run_times": {"relaxation_and_ground_state": ["r²SCAN single point, 2 runs (12 atoms): 12 s (75 k-points, spin-polarised) and 12 s (288 k-points) on 4 vCPUs (Intel Xeon).", "r²SCAN relaxation (12 atoms, 75 k-points, 5 steps): 9 s on 4 vCPUs (Intel Xeon).", "r²SCAN single point with band energies, 3 runs (12 atoms, 75 k-points): from 9 s (bands at 19 k-points) to 21 s (bands at 81 k-points) on 4 vCPUs (Intel Xeon), summing to 41 s.", "Together these used 4.9 vCPU-minutes."]}}